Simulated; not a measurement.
{"formula": "TlUBr6", "space_group": "Cc", "property": "magnetic ordering temperature, exchange couplings and magnons", "method": {"name": "r²SCAN+rVV10 fit to collinear orders' energies, with a classical Monte Carlo", "program": "The DFT code and UppASD 6.0.2", "known_error": "Our tests had too few crystals with such spins to give its error."}, "notes": ["These values belong to the calculated collinear order, which may well not be the real one, and another order would have others.", "The couplings are from the energies of collinear orders, with the relaxed crystal held. 15 runs were made, in cells of up to 32 atoms. The k-meshes have 9 to 18 points.", "The Curie–Weiss temperature is much rougher than an ordering temperature, and can have the wrong sign where couplings compete.", "With the same couplings, quantum spins S would have mean-field and Curie–Weiss temperatures (S + 1)/S times as large as these classical ones.", "The remaining notes are on the crystal's structure and ground state.", "A partly filled 5f shell has several states in r²SCAN, and a calculation can end in one that is up to 0.1 eV per atom above the lowest, with another gap and another ranking of the magnetic orders.", "The ground state's moments on uranium are the spins alone, without the orbital moments that spin–orbit coupling brings. The real moments on uranium, and their order, may be quite different, or they may vanish.", "r²SCAN puts the filled 5f levels of uranium too high and the empty ones too low, so the real gap may be much wider than r²SCAN's, as it was by 1.5 to 2 eV in our tests of three dioxides.", "With spin–orbit coupling a gap in r²SCAN+rVV10 is usually too narrow, so it needn't be nearer the real one than the gap without.", "r²SCAN+rVV10 can choose the wrong magnetic order, or give one to a crystal that really has none."], "caution": "Some of these results are doubtful; see the notes after them.", "structure": {"cell": {"a": 7.482, "b": 12.94, "c": 12.617, "beta": 102.5}, "sites": [["Tl", "4a", 0, 0.0947, 0], ["U", "4a", 0.0284, 0.4269, 0.0876], ["Br", "4a", 0.0525, 0.4029, 0.4694], ["Br", "4a", 0.1984, 0.3174, 0.9566], ["Br", "4a", 0.2048, 0.1211, 0.4572], ["Br", "4a", 0.3576, 0.4688, 0.2181], ["Br", "4a", 0.3538, 0.0453, 0.2061], ["Br", "4a", 0.4878, 0.242, 0.703]], "relaxed_in": "r²SCAN+rVV10", "starting_structure": "a guess, made by putting other elements into another crystal's structure, and relaxing or resizing it with learned potentials"}, "values": {"neel_temperature_K": null}, "ground_state": {"method": "r²SCAN+rVV10", "program": "dft", "energy_above_hull_meV_per_atom": 0, "magnetic_order": "antiferromagnetic", "kind_of_order_is_decided_in_this_method": false}, "notes_on_the_results": {"notes": ["Because of the f moments of U, none of the figures below is given as a value.", "They are fitted to E = −Σ J e·e over pairs of unit vectors, so a positive J favours parallel spins. There are 7 couplings, out to 9.2 Å, which take in those of longer bonds. The fit misses the energies by 0.00 meV per spin, where those energies span 0.60 meV per spin. The spins are U 1.0 μB, by the orders' net moments. Spin–orbit coupling is left out, and the functional describes the f moments of U badly, so what follows may be far from the truth. One of the orders lies 0.21 meV per spin below the calculated order.", "The chief couplings in meV, each with the first atom's number of such neighbours and how their spins lie: U–U −0.01 (2 at 6.59 Å, opposed), −0.08 (2 at 7.48 Å, parallel), −0.07 (2 at 7.48 Å, parallel), −0.06 (2 at 7.48 Å, parallel), −0.13 (2 at 8.03 Å, opposed), −0.03 (2 at 8.88 Å, opposed), −0.02 (2 at 9.22 Å, opposed).", "All of one atom's couplings add up to: U −0.05 meV. In such a sum each counts as positive where it favours this order. In the model, parallel spins lie 0.38 meV per spin above this order, with the structure held.", "Cooled in UppASD, the model ends in a spiral or canted state, 0.24 meV per spin below this order. In that state the U–U pairs at 7.48 Å that are parallel in this order have a mean cosine of −0.50, and the U–U pairs at 8.88 Å that are opposed in this order have a mean cosine of +0.24.", "In a classical Monte Carlo (UppASD) the cooled state orders at 0.86 K, against 1.6 K in mean field. That state isn't the collinear order that was calculated. The Curie–Weiss temperature is −3.1 K for these classical spins.", "The remaining notes are on the crystal's structure and ground state.", "The crystal's relaxation moved far from the starting structure.", "The crystal's strongest bonds, judged by their lengths, formed layers before its relaxation, and now form a three-dimensional network.", "The magnetic order is undecided, since the lowest states are too close to rank with confidence."]}, "run_times": {"this_property": ["r²SCAN+rVV10 single point, 15 runs (spin-polarised): from 10 s (16 atoms, 18 k-points) to 71 s (32 atoms, 12 k-points) on 16 vCPUs, summing to 7.7 min.", "UppASD, classical Heisenberg Monte Carlo temperature scan with the model's ground state (2 spins and 14 couplings per cell, supercells of some thousands of spins): 38 s on 16 vCPUs (AMD EPYC).", "Together these used 2.2 vCPU-hours."]}}